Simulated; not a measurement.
{"formula": "NiSbAs", "space_group": "P2/m", "property": "optical response and colour of a metal", "method": {"name": "r²SCAN", "program": "dft", "known_error": "In our tests on 21 metals, its reflectance near 633 nm missed the measured one by 4 percentage points in the median, but by 19 to 28 in copper, TiN and AuAl₂, and in an earlier test by 38 in VN."}, "notes": ["The spectrum is that of independent particles, without local fields or spin–orbit coupling. The free electrons' damping isn't calculated, but taken as 0.1 eV. The transitions between bands are smeared by 0.1 eV, and their lifetimes, which would smooth peaks and dips, are left out.", "A reflectance is a flat surface's at normal incidence, and the colour is that of its mirror reflection in daylight. They and ε are means over polarisations. The film is free-standing and has that mean ε, and the sunlight is AM1.5G. The sphere is far smaller than the wavelength, and a value for a range is a mean over photon energy.", "The lowest plasmon is taken as the first energy at which ε₁ rises through zero with an ε₂ under 2, or under 5 if that zero is sharp. The strongest peak of energy loss can lie far higher. Over 8 eV ε₁ often grazes zero, so the plasmon can be many eV wide, and another zero could have counted. Its energy hasn't been tested against measurement."], "caution": "The crystal's structure or ground state is in some doubt; see the notes after the results.", "structure": {"cell": {"a": 4.965, "b": 3.727, "c": 6.082, "beta": 92.82}, "sites": [["Ni", "1a", 0, 0, 0], ["Ni", "1h", 0.5, 0.5, 0.5], ["Sb", "2m", 0.2236, 0, 0.6481], ["As", "2n", 0.2939, 0.5, 0.1256]], "relaxed_in": "r²SCAN", "starting_structure": "a calculated one from the Open Quantum Materials Database"}, "values": {"unscreened_plasma_energy_of_free_electrons_eV": 4.58, "least_unscreened_plasma_energy_over_polarisations_eV": 3.73, "polarisation_of_plasmon_and_onset": "in the direction in which the crystal conducts best", "lowest_plasmon_eV": 18.51, "interband_onset_eV": null, "reflectance_percent": {"450 nm": 61, "550 nm": 61, "633 nm": 59, "650 nm": 59}, "permittivity_at_633_nm": {"ε1": 5.3, "ε2": 33}, "interband_ε2": {"0.5 eV": 45, "0.75 eV": 28, "1 eV": 25, "1.25 eV": 24, "1.5 eV": 32, "2 eV": 33, "3 eV": 21, "5 eV": 7.2}, "colour_CIELAB": {"L*": 82, "a*": -1, "b*": 0, "C*": 1}, "sunlight_absorbed_by_an_opaque_piece_percent": 40, "daylight_through_a_10_nm_film_percent": 13, "width_of_hyperbolic_range_eV": 0.0, "absorption_of_a_small_sphere_in_water_um2_per_um3": {"400 to 700 nm": 10, "700 to 1350 nm": 4.1}, "mean_interband_ε2_from_800_to_2500_nm": 29}, "ground_state": {"method": "r²SCAN", "program": "dft", "energy_above_hull_meV_per_atom": 61, "magnetic_order": "none"}, "notes_on_the_results": {"notes": ["The free electrons' plasma energy is 4.58 eV (5.3 along b, 4.6 at 39° from a and 3.7 at 36° from c). The plasmon is given for light polarised in the direction in which the crystal conducts best. That polarisation's ε₁ first rises through zero at 1.04 eV, but with an ε₂ of 22 that is too damped to count as a plasmon. The lowest zero that is sharp, or has little loss, is the plasmon at 18.51 eV.", "Up to 8 eV, the mean ε₂ of the transitions between bands has a local peak of 33 at 1.7 eV. For light polarised in the direction in which the crystal conducts best, the ε₂ of the transitions between bands is already over 1 at 0.3 eV, the lowest energy that is looked at, so no onset is given. A clear window, in which it stays under 1 just above the plasmon, is looked for only where the plasmon lies under 5 eV.", "At 633 nm, depending on the polarisation, the reflectance runs from 58 to 61%, a contrast of 3 points.", "The absorption of a small sphere of it in water has no strong, clear peak between 0.5 and 5 eV, but rises to 74 μm² per μm³ by 5 eV. The sphere's plasmon needs ε₁ near −3.5 and a small ε₂.", "From 0.63 eV to 1.05 eV, ε₁ is negative for one polarisation and positive for another, and that is the widest of several such stretches. But to count as hyperbolic it has to be larger in size than ε₂ in both, and no such range is 0.05 eV wide. Within that stretch it comes nearest at 0.89 eV, where ε is −8.2 + 23i along b and 12 + 32i at 33° from c.", "The remaining notes are on the crystal's structure and ground state.", "Another structure of this formula, one from Alexandria in space group Pmn2_1, lies 50 meV per atom below the crystal."]}, "run_times": {"this_property": ["r²SCAN single point with independent-particle optics (6 atoms, 504 k-points, 94 bands, k·p interpolation between the k-points): 3.7 min on 4 vCPUs (Intel Xeon)."]}}